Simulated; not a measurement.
{"formula": "Hf2TiZn", "space_group": "P4/mmm", "property": "Bader charges", "method": {"name": "r²SCAN, with Bader's analysis of the density", "program": "our DFT code", "known_error": "In our tests on over 100 crystals, our DFT code's and VASP's mean charges of an element differed by 0.01 e in the median, and by about 0.3 e at most, in perchlorates, where our DFT code's match a calculation with all the electrons."}, "notes": ["A Bader charge is not an oxidation state: in a salt it's usually smaller, and in an alloy it also counts how the atoms share the space.", "Our own script averages the atoms' charges, and gives any maximum of the density on a bond between two like atoms of a non-metal or metalloid to those atoms.", "Electrons between the atoms, as in an electride, count as an atom's unless the density has a maximum there.", "The values leave out spin–orbit coupling.", "The remaining notes are on the crystal's structure and ground state.", "r²SCAN can give a metal moments that are too large, or that the real one lacks, and can choose the wrong order."], "structure": {"cell": {"a": 3.276, "c": 7.102}, "sites": [["Hf", "2g", 0, 0, 0.2583], ["Ti", "1c", 0.5, 0.5, 0], ["Zn", "1d", 0.5, 0.5, 0.5]], "relaxed_in": "r²SCAN", "starting_structure": "a calculated one from the Alexandria database"}, "values": {"mean_charges_e": {"Hf": 0.34, "Ti": 0.47, "Zn": -1.14}, "mean_basin_volumes_Å3": {"Hf": 20.6, "Ti": 15.0, "Zn": 20.0}}, "ground_state": {"method": "r²SCAN", "program": "our DFT code", "energy_above_hull_meV_per_atom": 50, "magnetic_order": "antiferromagnetic"}, "run_times": {"this_property": ["Our DFT code, r²SCAN single point with Bader charges (8 atoms, 576 k-points, spin-polarised): 75 s on 4 vCPUs (AMD EPYC)."]}}